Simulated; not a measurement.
{"series": "Dopants on 1.56% of the S sites of 2H-MoS₂ (5.8×10²⁰ cm⁻³)", "what_changes": "the dopant", "about": "These values are gathered from the members' own records, and the series may have further members that aren't given here. A pair of members is compared in the methods that have both. The methods disagree on it if two put it in opposite orders, each by more than any stated margin, and it's otherwise too close to tell if one is within that margin. Signs are counted likewise. A percentage is null where the mean size is within the margin. Agreement between methods doesn't show that they're right.", "quantities": [{"quantity": "free electrons for each dopant, with holes negative", "methods_and_checks": ["Plane-wave PAW calculations in VASP 6.6.1 (our patched build) of ordered supercells with the undoped lattice, on r²SCAN's structures (with rVV10 in a layered host), with no spin–orbit coupling. Our own script unfolds their bands onto the host's."], "members": [{"member": "N", "note": "In TASK the undoped host has a valley further into the gap than the edge that is followed. In r²SCAN, TASK and LAK it mixes so much with the band that its mass is rough.", "r²SCAN": -1.0, "TASK": -1.0, "LAK": -1.0}, {"member": "P", "note": "In TASK the undoped host has a valley further into the gap than the edge that is followed.", "HSE06": -1.0, "r²SCAN": -1.0, "TASK": -1.0, "LAK": -1.0}, {"member": "Cl", "note": "It lowers its site's symmetry to the point group m. Another site or form lies close, and the other methods might prefer it. In r²SCAN, TASK and LAK it has a moment. In r²SCAN, TASK and LAK other states lie between the host's edges, so the cell's own gap is narrower. In TASK the undoped host has a valley further into the gap than the edge that is followed.", "r²SCAN": 0.0, "TASK": 0.0, "LAK": 0.0}, {"member": "As", "note": "In TASK the undoped host has a valley further into the gap than the edge that is followed.", "HSE06": -1.0, "r²SCAN": -1.0, "TASK": -1.0, "LAK": -1.0}, {"member": "Br", "note": "It lowers its site's symmetry to the point group m. Another site or form lies close, and the other methods might prefer it. In r²SCAN, TASK and LAK it has a moment. In r²SCAN, TASK and LAK other states lie between the host's edges, so the cell's own gap is narrower. In TASK the undoped host has a valley further into the gap than the edge that is followed.", "r²SCAN": 0.0, "TASK": 0.0, "LAK": 0.0}], "agreement": {"margin": 0.15, "all methods": {"on_each_member's_sign": {"agree": 3, "disagree": 0, "too_close_to_tell": 2}, "on_each_pair's_order": {"agree": 6, "disagree": 0, "too_close_to_tell": 4}}, "TASK against r²SCAN": {"on_each_member's_sign": {"agree": 3, "disagree": 0, "too_close_to_tell": 2}, "on_each_pair's_order": {"agree": 6, "disagree": 0, "too_close_to_tell": 4}, "mean_difference": 0.0, "mean_absolute_difference_as_percent_of_the_mean_size": 0.0, "mean_absolute_difference_in_changes_between_members_as_percent_of_their_mean_size": 0.0}, "LAK against r²SCAN": {"on_each_member's_sign": {"agree": 3, "disagree": 0, "too_close_to_tell": 2}, "on_each_pair's_order": {"agree": 6, "disagree": 0, "too_close_to_tell": 4}, "mean_difference": 0.0, "mean_absolute_difference_as_percent_of_the_mean_size": 0.0, "mean_absolute_difference_in_changes_between_members_as_percent_of_their_mean_size": 0.0}, "HSE06 against r²SCAN": {"on_each_member's_sign": {"agree": 2, "disagree": 0}, "on_each_pair's_order": {"agree": 0, "disagree": 0, "too_close_to_tell": 1}, "mean_difference": 0.0, "mean_absolute_difference_as_percent_of_the_mean_size": 0.0, "mean_absolute_difference_in_changes_between_members_as_percent_of_their_mean_size": null}}}, {"quantity": "the gap between the cell's own filled and empty bands, at the undoped lattice, in eV", "methods_and_checks": ["Plane-wave PAW calculations in VASP 6.6.1 (our patched build) of ordered supercells with the undoped lattice, on r²SCAN's structures (with rVV10 in a layered host), with no spin–orbit coupling. Our own script unfolds their bands onto the host's. It's over the k-points that were run, and counts the dopant's own bands. It's negative where they overlap, and isn't given where the carriers are clearly free or a band is partly filled."], "members": [{"member": "N", "note": "In TASK the undoped host has a valley further into the gap than the edge that is followed. In r²SCAN, TASK and LAK it mixes so much with the band that its mass is rough."}, {"member": "P", "note": "In TASK the undoped host has a valley further into the gap than the edge that is followed."}, {"member": "Cl", "note": "It lowers its site's symmetry to the point group m. Another site or form lies close, and the other methods might prefer it. In r²SCAN, TASK and LAK it has a moment. In r²SCAN, TASK and LAK other states lie between the host's edges, so the cell's own gap is narrower. In TASK the undoped host has a valley further into the gap than the edge that is followed.", "r²SCAN": 0.292, "TASK": 0.325, "LAK": 0.414}, {"member": "As", "note": "In TASK the undoped host has a valley further into the gap than the edge that is followed."}, {"member": "Br", "note": "It lowers its site's symmetry to the point group m. Another site or form lies close, and the other methods might prefer it. In r²SCAN, TASK and LAK it has a moment. In r²SCAN, TASK and LAK other states lie between the host's edges, so the cell's own gap is narrower. In TASK the undoped host has a valley further into the gap than the edge that is followed.", "r²SCAN": 0.178, "TASK": 0.212, "LAK": 0.293}], "agreement": {"margin": 0.01, "all methods": {"on_each_member's_sign": {"agree": 2, "disagree": 0}, "on_each_pair's_order": {"agree": 1, "disagree": 0}}, "TASK against r²SCAN": {"on_each_member's_sign": {"agree": 2, "disagree": 0}, "on_each_pair's_order": {"agree": 1, "disagree": 0}, "mean_difference": 0.0335, "mean_absolute_difference_as_percent_of_the_mean_size": 14.3, "mean_absolute_difference_in_changes_between_members_as_percent_of_their_mean_size": 0.9}, "LAK against r²SCAN": {"on_each_member's_sign": {"agree": 2, "disagree": 0}, "on_each_pair's_order": {"agree": 1, "disagree": 0}, "mean_difference": 0.118, "mean_absolute_difference_as_percent_of_the_mean_size": 50.4, "mean_absolute_difference_in_changes_between_members_as_percent_of_their_mean_size": 6.1}}}, {"quantity": "the change in the gap between the host's band edges, at the undoped lattice, in eV", "methods_and_checks": ["Plane-wave PAW calculations in VASP 6.6.1 (our patched build) of ordered supercells with the undoped lattice, on r²SCAN's structures (with rVV10 in a layered host), with no spin–orbit coupling. Our own script unfolds their bands onto the host's. None of these functionals has the carriers' dynamical screening, which narrows a real doped crystal's gap, and only the hybrid has part of their exchange. The gap's narrowing by carriers missed our check: for Si in β-Ga₂O₃ and Zn in GaAs, HSE06 gave only about 12% of that inferred from measurements, and the meta-GGAs about 5%. It missed our check on the differences between one host's dopants. The array's shape matters. For 147 dopants in two shapes of cell, scaled to one concentration, r²SCAN's change of gap differed by a median of 0.012 eV (28% of it), and for one in ten by over 0.04 eV, or more than its own size. The edges are the host's own, at Γ and at 0.53 of the way from Γ to K, and each is the mean of any states that the dopant splits, at one k-point of the cell. Its own states, a split-off one or another valley may lie further into the gap."], "members": [{"member": "N", "note": "In TASK the undoped host has a valley further into the gap than the edge that is followed. In r²SCAN, TASK and LAK it mixes so much with the band that its mass is rough.", "r²SCAN": -0.087, "TASK": -0.099, "LAK": -0.09}, {"member": "P", "note": "In TASK the undoped host has a valley further into the gap than the edge that is followed.", "HSE06": -0.109, "r²SCAN": -0.051, "TASK": -0.062, "LAK": -0.053}, {"member": "Cl", "note": "It lowers its site's symmetry to the point group m. Another site or form lies close, and the other methods might prefer it. In r²SCAN, TASK and LAK it has a moment. In r²SCAN, TASK and LAK other states lie between the host's edges, so the cell's own gap is narrower. In TASK the undoped host has a valley further into the gap than the edge that is followed.", "r²SCAN": -0.006, "TASK": 0.002, "LAK": -0.006}, {"member": "As", "note": "In TASK the undoped host has a valley further into the gap than the edge that is followed.", "HSE06": -0.102, "r²SCAN": -0.042, "TASK": -0.052, "LAK": -0.046}, {"member": "Br", "note": "It lowers its site's symmetry to the point group m. Another site or form lies close, and the other methods might prefer it. In r²SCAN, TASK and LAK it has a moment. In r²SCAN, TASK and LAK other states lie between the host's edges, so the cell's own gap is narrower. In TASK the undoped host has a valley further into the gap than the edge that is followed.", "r²SCAN": -0.013, "TASK": -0.01, "LAK": -0.011}], "agreement": {"margin": 0.01, "all methods": {"on_each_member's_sign": {"agree": 3, "disagree": 0, "too_close_to_tell": 2}, "on_each_pair's_order": {"agree": 8, "disagree": 0, "too_close_to_tell": 2}}, "TASK against r²SCAN": {"on_each_member's_sign": {"agree": 3, "disagree": 0, "too_close_to_tell": 2}, "on_each_pair's_order": {"agree": 8, "disagree": 0, "too_close_to_tell": 2}, "mean_difference": -0.0044, "mean_absolute_difference_as_percent_of_the_mean_size": 22.1, "mean_absolute_difference_in_changes_between_members_as_percent_of_their_mean_size": 27.0}, "LAK against r²SCAN": {"on_each_member's_sign": {"agree": 4, "disagree": 0, "too_close_to_tell": 1}, "on_each_pair's_order": {"agree": 8, "disagree": 0, "too_close_to_tell": 2}, "mean_difference": -0.0014, "mean_absolute_difference_as_percent_of_the_mean_size": 5.5, "mean_absolute_difference_in_changes_between_members_as_percent_of_their_mean_size": 7.5}, "HSE06 against r²SCAN": {"on_each_member's_sign": {"agree": 2, "disagree": 0}, "on_each_pair's_order": {"agree": 0, "disagree": 0, "too_close_to_tell": 1}, "mean_difference": -0.059, "mean_absolute_difference_as_percent_of_the_mean_size": 126.9, "mean_absolute_difference_in_changes_between_members_as_percent_of_their_mean_size": null}}}, {"quantity": "the change in the gap once the lattice is free, in eV", "methods_and_checks": ["Plane-wave PAW calculations in VASP 6.6.1 (our patched build) of ordered supercells with the undoped lattice, on r²SCAN's structures (with rVV10 in a layered host), with no spin–orbit coupling. Our own script unfolds their bands onto the host's. None of these functionals has the carriers' dynamical screening, which narrows a real doped crystal's gap, and only the hybrid has part of their exchange. The gap's narrowing by carriers missed our check: for Si in β-Ga₂O₃ and Zn in GaAs, HSE06 gave only about 12% of that inferred from measurements, and the meta-GGAs about 5%. It missed our check on the differences between one host's dopants. The array's shape matters. For 147 dopants in two shapes of cell, scaled to one concentration, r²SCAN's change of gap differed by a median of 0.012 eV (28% of it), and for one in ten by over 0.04 eV, or more than its own size. The edges are the host's own, at Γ and at 0.53 of the way from Γ to K, and each is the mean of any states that the dopant splits, at one k-point of the cell. Its own states, a split-off one or another valley may lie further into the gap. To that is added the undoped host's change of gap, in r²SCAN+rVV10, under the strain that would free the doped cell."], "members": [{"member": "N", "note": "In TASK the undoped host has a valley further into the gap than the edge that is followed. In r²SCAN, TASK and LAK it mixes so much with the band that its mass is rough.", "r²SCAN": -0.107, "TASK": -0.12, "LAK": -0.11}, {"member": "P", "note": "In TASK the undoped host has a valley further into the gap than the edge that is followed.", "HSE06": -0.15, "r²SCAN": -0.092, "TASK": -0.103, "LAK": -0.094}, {"member": "Cl", "note": "It lowers its site's symmetry to the point group m. Another site or form lies close, and the other methods might prefer it. In r²SCAN, TASK and LAK it has a moment. In r²SCAN, TASK and LAK other states lie between the host's edges, so the cell's own gap is narrower. In TASK the undoped host has a valley further into the gap than the edge that is followed.", "r²SCAN": -0.004, "TASK": 0.004, "LAK": -0.003}, {"member": "As", "note": "In TASK the undoped host has a valley further into the gap than the edge that is followed.", "HSE06": -0.139, "r²SCAN": -0.078, "TASK": -0.089, "LAK": -0.082}, {"member": "Br", "note": "It lowers its site's symmetry to the point group m. Another site or form lies close, and the other methods might prefer it. In r²SCAN, TASK and LAK it has a moment. In r²SCAN, TASK and LAK other states lie between the host's edges, so the cell's own gap is narrower. In TASK the undoped host has a valley further into the gap than the edge that is followed.", "r²SCAN": 0.002, "TASK": 0.004, "LAK": 0.003}], "agreement": {"margin": 0.01, "all methods": {"on_each_member's_sign": {"agree": 3, "disagree": 0, "too_close_to_tell": 2}, "on_each_pair's_order": {"agree": 9, "disagree": 0, "too_close_to_tell": 1}}, "TASK against r²SCAN": {"on_each_member's_sign": {"agree": 3, "disagree": 0, "too_close_to_tell": 2}, "on_each_pair's_order": {"agree": 9, "disagree": 0, "too_close_to_tell": 1}, "mean_difference": -0.005, "mean_absolute_difference_as_percent_of_the_mean_size": 15.9, "mean_absolute_difference_in_changes_between_members_as_percent_of_their_mean_size": 18.0}, "LAK against r²SCAN": {"on_each_member's_sign": {"agree": 3, "disagree": 0, "too_close_to_tell": 2}, "on_each_pair's_order": {"agree": 9, "disagree": 0, "too_close_to_tell": 1}, "mean_difference": -0.0014, "mean_absolute_difference_as_percent_of_the_mean_size": 3.9, "mean_absolute_difference_in_changes_between_members_as_percent_of_their_mean_size": 4.6}, "HSE06 against r²SCAN": {"on_each_member's_sign": {"agree": 2, "disagree": 0}, "on_each_pair's_order": {"agree": 1, "disagree": 0}, "mean_difference": -0.0595, "mean_absolute_difference_as_percent_of_the_mean_size": 70.0, "mean_absolute_difference_in_changes_between_members_as_percent_of_their_mean_size": 21.4}}}, {"quantity": "the Fermi level's depth into the valence band, in eV", "methods_and_checks": ["Plane-wave PAW calculations in VASP 6.6.1 (our patched build) of ordered supercells with the undoped lattice, on r²SCAN's structures (with rVV10 in a layered host), with no spin–orbit coupling. Our own script unfolds their bands onto the host's. The rise of the absorption edge, or of the Fermi level over the valence edge, missed our check: for 10 donors in oxides and GaN, HSE06's was always above the measured one, by a median of 0.24 eV, or 82%, and the meta-GGAs' by 0.23 to 0.29 eV. It had the right order in 39 of the 41 pairs of one lab's samples that differ by over 0.05 eV. Between two shapes of cell, for 120 donors and acceptors in r²SCAN, the dopant's effect on the Fermi level differed by a median of 0.006 eV (2% of its depth), and for one in ten by over 0.04 eV (9%). Its effect on the mass differed by under 4% of the mass for nine in ten. "], "members": [{"member": "N", "note": "In TASK the undoped host has a valley further into the gap than the edge that is followed. In r²SCAN, TASK and LAK it mixes so much with the band that its mass is rough.", "r²SCAN": 0.231, "TASK": 0.243, "LAK": 0.236}, {"member": "P", "note": "In TASK the undoped host has a valley further into the gap than the edge that is followed.", "HSE06": 0.313, "r²SCAN": 0.285, "TASK": 0.296, "LAK": 0.29}, {"member": "As", "note": "In TASK the undoped host has a valley further into the gap than the edge that is followed.", "HSE06": 0.326, "r²SCAN": 0.296, "TASK": 0.309, "LAK": 0.299}], "agreement": {"margin": 0.03, "all methods": {"on_each_member's_sign": {"agree": 3, "disagree": 0}, "on_each_pair's_order": {"agree": 2, "disagree": 0, "too_close_to_tell": 1}}, "TASK against r²SCAN": {"on_each_member's_sign": {"agree": 3, "disagree": 0}, "on_each_pair's_order": {"agree": 2, "disagree": 0, "too_close_to_tell": 1}, "mean_difference": 0.012, "mean_absolute_difference_as_percent_of_the_mean_size": 4.4, "mean_absolute_difference_in_changes_between_members_as_percent_of_their_mean_size": 3.1}, "LAK against r²SCAN": {"on_each_member's_sign": {"agree": 3, "disagree": 0}, "on_each_pair's_order": {"agree": 2, "disagree": 0, "too_close_to_tell": 1}, "mean_difference": 0.00433, "mean_absolute_difference_as_percent_of_the_mean_size": 1.6, "mean_absolute_difference_in_changes_between_members_as_percent_of_their_mean_size": 3.1}, "HSE06 against r²SCAN": {"on_each_member's_sign": {"agree": 2, "disagree": 0}, "on_each_pair's_order": {"agree": 0, "disagree": 0, "too_close_to_tell": 1}, "mean_difference": 0.029, "mean_absolute_difference_as_percent_of_the_mean_size": 10.0, "mean_absolute_difference_in_changes_between_members_as_percent_of_their_mean_size": null}}}, {"quantity": "the holes' optical mass, in free electron masses", "methods_and_checks": ["Plane-wave PAW calculations in VASP 6.6.1 (our patched build) of ordered supercells with the undoped lattice, on r²SCAN's structures (with rVV10 in a layered host), with no spin–orbit coupling. Our own script unfolds their bands onto the host's. The masses missed our check against measured plasma energies: for 10 pairs of host and dopant, HSE06's median error was 32%, and the meta-GGAs' 19 to 34%. In HSE06, Mo in In₂O₃ got no mass, and counts as a miss. P in Ge was within 1%, Sn in In₂O₃ about 10% too light, C in GaAs 45% too heavy, and Nb in SrTiO₃ 65% too light. Two labs' masses for Al in ZnO themselves differ by a factor of 1.8. Between two shapes of cell, for 120 donors and acceptors in r²SCAN, the dopant's effect on the Fermi level differed by a median of 0.006 eV (2% of its depth), and for one in ten by over 0.04 eV (9%). Its effect on the mass differed by under 4% of the mass for nine in ten."], "members": [{"member": "N", "note": "In TASK the undoped host has a valley further into the gap than the edge that is followed. In r²SCAN, TASK and LAK it mixes so much with the band that its mass is rough.", "r²SCAN": 1.0, "TASK": 0.938, "LAK": 0.977}, {"member": "P", "note": "In TASK the undoped host has a valley further into the gap than the edge that is followed.", "HSE06": 0.783, "r²SCAN": 0.875, "TASK": 0.837, "LAK": 0.857}, {"member": "As", "note": "In TASK the undoped host has a valley further into the gap than the edge that is followed.", "HSE06": 0.771, "r²SCAN": 0.859, "TASK": 0.819, "LAK": 0.846}], "agreement": {"margin": 0.08, "all methods": {"on_each_member's_sign": {"agree": 3, "disagree": 0}, "on_each_pair's_order": {"agree": 2, "disagree": 0, "too_close_to_tell": 1}}, "TASK against r²SCAN": {"on_each_member's_sign": {"agree": 3, "disagree": 0}, "on_each_pair's_order": {"agree": 2, "disagree": 0, "too_close_to_tell": 1}, "mean_difference": -0.0467, "mean_absolute_difference_as_percent_of_the_mean_size": 5.1, "mean_absolute_difference_in_changes_between_members_as_percent_of_their_mean_size": 17.0}, "LAK against r²SCAN": {"on_each_member's_sign": {"agree": 3, "disagree": 0}, "on_each_pair's_order": {"agree": 2, "disagree": 0, "too_close_to_tell": 1}, "mean_difference": -0.018, "mean_absolute_difference_as_percent_of_the_mean_size": 2.0, "mean_absolute_difference_in_changes_between_members_as_percent_of_their_mean_size": 7.1}, "HSE06 against r²SCAN": {"on_each_member's_sign": {"agree": 2, "disagree": 0}, "on_each_pair's_order": {"agree": 0, "disagree": 0, "too_close_to_tell": 1}, "mean_difference": -0.09, "mean_absolute_difference_as_percent_of_the_mean_size": 10.4, "mean_absolute_difference_in_changes_between_members_as_percent_of_their_mean_size": null}}}, {"quantity": "the holes' optical mass over that of the undoped host's rigid bands with as many, less one, in %", "methods_and_checks": ["Plane-wave PAW calculations in VASP 6.6.1 (our patched build) of ordered supercells with the undoped lattice, on r²SCAN's structures (with rVV10 in a layered host), with no spin–orbit coupling. Our own script unfolds their bands onto the host's. Between two shapes of cell, for 120 donors and acceptors in r²SCAN, the dopant's effect on the Fermi level differed by a median of 0.006 eV (2% of its depth), and for one in ten by over 0.04 eV (9%). Its effect on the mass differed by under 4% of the mass for nine in ten."], "members": [{"member": "N", "note": "In TASK the undoped host has a valley further into the gap than the edge that is followed. In r²SCAN, TASK and LAK it mixes so much with the band that its mass is rough.", "r²SCAN": 23.0, "TASK": 19.0, "LAK": 21.0}, {"member": "P", "note": "In TASK the undoped host has a valley further into the gap than the edge that is followed.", "HSE06": 2.0, "r²SCAN": 7.0, "TASK": 7.0, "LAK": 6.0}, {"member": "As", "note": "In TASK the undoped host has a valley further into the gap than the edge that is followed.", "HSE06": 1.0, "r²SCAN": 5.0, "TASK": 4.0, "LAK": 4.0}], "agreement": {"margin": 8.0, "all methods": {"on_each_member's_sign": {"agree": 1, "disagree": 0, "too_close_to_tell": 2}, "on_each_pair's_order": {"agree": 2, "disagree": 0, "too_close_to_tell": 1}}, "TASK against r²SCAN": {"on_each_member's_sign": {"agree": 1, "disagree": 0, "too_close_to_tell": 2}, "on_each_pair's_order": {"agree": 2, "disagree": 0, "too_close_to_tell": 1}, "mean_difference": -1.67, "mean_absolute_difference_as_percent_of_the_mean_size": 14.3, "mean_absolute_difference_in_changes_between_members_as_percent_of_their_mean_size": 22.2}, "LAK against r²SCAN": {"on_each_member's_sign": {"agree": 1, "disagree": 0, "too_close_to_tell": 2}, "on_each_pair's_order": {"agree": 2, "disagree": 0, "too_close_to_tell": 1}, "mean_difference": -1.33, "mean_absolute_difference_as_percent_of_the_mean_size": 11.4, "mean_absolute_difference_in_changes_between_members_as_percent_of_their_mean_size": 5.6}, "HSE06 against r²SCAN": {"on_each_member's_sign": {"agree": 0, "disagree": 0, "too_close_to_tell": 2}, "on_each_pair's_order": {"agree": 0, "disagree": 0, "too_close_to_tell": 1}, "mean_difference": -4.5, "mean_absolute_difference_as_percent_of_the_mean_size": null, "mean_absolute_difference_in_changes_between_members_as_percent_of_their_mean_size": null}}}, {"quantity": "the lattice's mean linear strain over the dopants' density, in Å³", "methods_and_checks": ["r²SCAN+rVV10 in VASP 6.6.1 (our patched build): the stress of an ordered supercell, relaxed at the undoped lattice, over the host's stiffness. Against measured lattices, for 17 dopants in Si, Ge, diamond, GaAs, GaSb and two oxides, the median error in the strain over the dopants' density was 0.25 Å³, or 9%, with every sign right, which passed our check. In those oxides, Nb's in SrTiO₃ was 1% too large, and Sn's in In₂O₃ 37% too small. It has no layered host."], "members": [{"member": "N", "note": "In TASK the undoped host has a valley further into the gap than the edge that is followed. In r²SCAN, TASK and LAK it mixes so much with the band that its mass is rough.", "r²SCAN+rVV10": -3.22}, {"member": "P", "note": "In TASK the undoped host has a valley further into the gap than the edge that is followed.", "r²SCAN+rVV10": -2.5}, {"member": "Cl", "note": "It lowers its site's symmetry to the point group m. Another site or form lies close, and the other methods might prefer it. In r²SCAN, TASK and LAK it has a moment. In r²SCAN, TASK and LAK other states lie between the host's edges, so the cell's own gap is narrower. In TASK the undoped host has a valley further into the gap than the edge that is followed.", "r²SCAN+rVV10": 1.03}, {"member": "As", "note": "In TASK the undoped host has a valley further into the gap than the edge that is followed.", "r²SCAN+rVV10": -1.44}, {"member": "Br", "note": "It lowers its site's symmetry to the point group m. Another site or form lies close, and the other methods might prefer it. In r²SCAN, TASK and LAK it has a moment. In r²SCAN, TASK and LAK other states lie between the host's edges, so the cell's own gap is narrower. In TASK the undoped host has a valley further into the gap than the edge that is followed.", "r²SCAN+rVV10": 2.94}]}, {"quantity": "the strain across c over the dopants' density, in Å³", "methods_and_checks": ["r²SCAN+rVV10 in VASP 6.6.1 (our patched build): the stress of an ordered supercell, relaxed at the undoped lattice, over the host's stiffness. Against measured lattices, for 17 dopants in Si, Ge, diamond, GaAs, GaSb and two oxides, the median error in the strain over the dopants' density was 0.25 Å³, or 9%, with every sign right, which passed our check. In those oxides, Nb's in SrTiO₃ was 1% too large, and Sn's in In₂O₃ 37% too small. It has no layered host."], "members": [{"member": "N", "note": "In TASK the undoped host has a valley further into the gap than the edge that is followed. In r²SCAN, TASK and LAK it mixes so much with the band that its mass is rough.", "r²SCAN+rVV10": -1.28}, {"member": "P", "note": "In TASK the undoped host has a valley further into the gap than the edge that is followed.", "r²SCAN+rVV10": 2.47}, {"member": "Cl", "note": "It lowers its site's symmetry to the point group m. Another site or form lies close, and the other methods might prefer it. In r²SCAN, TASK and LAK it has a moment. In r²SCAN, TASK and LAK other states lie between the host's edges, so the cell's own gap is narrower. In TASK the undoped host has a valley further into the gap than the edge that is followed.", "r²SCAN+rVV10": 0.95}, {"member": "As", "note": "In TASK the undoped host has a valley further into the gap than the edge that is followed.", "r²SCAN+rVV10": 3.21}, {"member": "Br", "note": "It lowers its site's symmetry to the point group m. Another site or form lies close, and the other methods might prefer it. In r²SCAN, TASK and LAK it has a moment. In r²SCAN, TASK and LAK other states lie between the host's edges, so the cell's own gap is narrower. In TASK the undoped host has a valley further into the gap than the edge that is followed.", "r²SCAN+rVV10": 1.76}]}, {"quantity": "the strain along c over the dopants' density, in Å³", "methods_and_checks": ["r²SCAN+rVV10 in VASP 6.6.1 (our patched build): the stress of an ordered supercell, relaxed at the undoped lattice, over the host's stiffness. Against measured lattices, for 17 dopants in Si, Ge, diamond, GaAs, GaSb and two oxides, the median error in the strain over the dopants' density was 0.25 Å³, or 9%, with every sign right, which passed our check. In those oxides, Nb's in SrTiO₃ was 1% too large, and Sn's in In₂O₃ 37% too small. It has no layered host."], "members": [{"member": "N", "note": "In TASK the undoped host has a valley further into the gap than the edge that is followed. In r²SCAN, TASK and LAK it mixes so much with the band that its mass is rough.", "r²SCAN+rVV10": -7.1}, {"member": "P", "note": "In TASK the undoped host has a valley further into the gap than the edge that is followed.", "r²SCAN+rVV10": -12.43}, {"member": "Cl", "note": "It lowers its site's symmetry to the point group m. Another site or form lies close, and the other methods might prefer it. In r²SCAN, TASK and LAK it has a moment. In r²SCAN, TASK and LAK other states lie between the host's edges, so the cell's own gap is narrower. In TASK the undoped host has a valley further into the gap than the edge that is followed.", "r²SCAN+rVV10": 1.21}, {"member": "As", "note": "In TASK the undoped host has a valley further into the gap than the edge that is followed.", "r²SCAN+rVV10": -10.74}, {"member": "Br", "note": "It lowers its site's symmetry to the point group m. Another site or form lies close, and the other methods might prefer it. In r²SCAN, TASK and LAK it has a moment. In r²SCAN, TASK and LAK other states lie between the host's edges, so the cell's own gap is narrower. In TASK the undoped host has a valley further into the gap than the edge that is followed.", "r²SCAN+rVV10": 5.31}]}, {"quantity": "the scattering potential for holes, in eV Å³", "methods_and_checks": ["Plane-wave PAW calculations in VASP 6.6.1 (our patched build) of ordered supercells with the undoped lattice, on r²SCAN's structures (with rVV10 in a layered host), with no spin–orbit coupling. Our own script unfolds their bands onto the host's. The array folds host states near the valence edge onto each other, and the dopant's self-consistent potential mixes them. The scattering potential is the root-mean-square matrix element between those that first become nearly level, about 0.48 eV from the edge and 0.57 Å⁻¹ apart, times the cell's volume. Where a second band is nearly level at the same wavevector, the mean includes the element with it too, which may be zero by symmetry. In the Born approximation the rate of scattering between them goes as its square. It isn't a mobility, and says nothing of scattering between other states. It's left out where the dopant mixes them strongly with further levels. It hasn't been checked against measurements."], "members": [{"member": "P", "note": "In TASK the undoped host has a valley further into the gap than the edge that is followed.", "HSE06": 140.0, "r²SCAN": 110.0, "TASK": 120.0, "LAK": 110.0}, {"member": "As", "note": "In TASK the undoped host has a valley further into the gap than the edge that is followed.", "HSE06": 82.0, "r²SCAN": 60.0, "TASK": 61.0, "LAK": 59.0}], "agreement": {"margin": 10.0, "all methods": {"on_each_member's_sign": {"agree": 2, "disagree": 0}, "on_each_pair's_order": {"agree": 1, "disagree": 0}}, "r²SCAN against HSE06": {"on_each_member's_sign": {"agree": 2, "disagree": 0}, "on_each_pair's_order": {"agree": 1, "disagree": 0}, "mean_difference": -26.0, "mean_absolute_difference_as_percent_of_the_mean_size": 23.4, "mean_absolute_difference_in_changes_between_members_as_percent_of_their_mean_size": 13.8}, "TASK against HSE06": {"on_each_member's_sign": {"agree": 2, "disagree": 0}, "on_each_pair's_order": {"agree": 1, "disagree": 0}, "mean_difference": -20.5, "mean_absolute_difference_as_percent_of_the_mean_size": 18.5, "mean_absolute_difference_in_changes_between_members_as_percent_of_their_mean_size": 1.7}, "LAK against HSE06": {"on_each_member's_sign": {"agree": 2, "disagree": 0}, "on_each_pair's_order": {"agree": 1, "disagree": 0}, "mean_difference": -26.5, "mean_absolute_difference_as_percent_of_the_mean_size": 23.9, "mean_absolute_difference_in_changes_between_members_as_percent_of_their_mean_size": 12.1}}}]}